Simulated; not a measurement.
{"formula": "Ca3Fe2Re2O12", "space_group": "P1", "property": "Bader charges", "method": {"name": "r²SCAN+U (U = 2.5 eV on Fe), with Bader's analysis of the density", "program": "our DFT code", "known_error": "In our tests on over 100 crystals, our DFT code's and VASP's mean charges of an element differed by 0.01 e in the median, and by about 0.3 e at most, in perchlorates, where our DFT code's match a calculation with all the electrons."}, "notes": ["Sites are numbered by element in the order of the structure's list, and are given only where an element's atoms differ by 0.05 e or more.", "A Bader charge is not an oxidation state: in a salt it's usually smaller, and in an alloy it also counts how the atoms share the space.", "Our own script averages the atoms' charges, and gives any maximum of the density on a bond between two like atoms of a non-metal or metalloid to those atoms.", "The values leave out spin–orbit coupling.", "The remaining notes are on the crystal's structure and ground state.", "In our tests on oxides, the gap in r²SCAN with a U missed measured ones by 0.5 eV on average, and was about as often too wide as too narrow.", "With spin–orbit coupling a gap in r²SCAN+U is usually too narrow, so it needn't be nearer the real one than the gap without.", "r²SCAN+U can choose the wrong magnetic order, or give one to a crystal that really has none."], "caution": "The crystal's structure or ground state is in some doubt; see the notes after the results.", "structure": {"cell": {"a": 5.359, "b": 5.487, "c": 7.716, "alpha": 90.3, "beta": 90.22, "gamma": 89.65}, "sites": [["Ca", "1a", 0, 0, 0], ["Ca", "1a", 0.0168, 0.1062, 0.5056], ["Ca", "1a", 0.5246, 0.4927, 0.0032], ["Fe", "1a", 0.0106, 0.5503, 0.7468], ["Fe", "1a", 0.5156, 0.0365, 0.2551], ["Re", "1a", 0.0179, 0.5549, 0.258], ["Re", "1a", 0.5048, 0.0424, 0.7442], ["O", "1a", 0.1013, 0.5724, 0.013], ["O", "1a", 0.1836, 0.8486, 0.2885], ["O", "1a", 0.2111, 0.8614, 0.7162], ["O", "1a", 0.2907, 0.3538, 0.2848], ["O", "1a", 0.315, 0.3198, 0.7102], ["O", "1a", 0.428, 0.0743, 0.9892], ["O", "1a", 0.5913, 0.0197, 0.5158], ["O", "1a", 0.6973, 0.7728, 0.8056], ["O", "1a", 0.732, 0.7502, 0.195], ["O", "1a", 0.7956, 0.2444, 0.7912], ["O", "1a", 0.818, 0.2761, 0.207], ["O", "1a", 0.9359, 0.5367, 0.4855]], "relaxed_in": "r²SCAN+U (U = 2.5 eV on Fe)", "starting_structure": "a calculated one from the Materials Project"}, "values": {"mean_charges_e": {"Ca": 1.62, "Fe": 1.63, "Re": 3.05, "O": -1.18}, "charges_of_unlike_sites_e": {"O1": -1.27, "O2": -1.17, "O3": -1.19, "O4": -1.12, "O5": -1.12, "O6": -1.26, "O7": -1.11, "O8": -1.17, "O9": -1.23, "O10": -1.27, "O11": -1.23, "O12": -1.08}, "mean_basin_volumes_Å3": {"Ca": 11.2, "Fe": 8.7, "Re": 8.7, "O": 13.1}}, "ground_state": {"method": "r²SCAN+U", "program": "our DFT code", "energy_above_hull_meV_per_atom": 29, "magnetic_order": "antiferromagnetic"}, "notes_on_the_results": {"notes": ["The remaining notes are on the crystal's structure and ground state.", "The ground state's band edges weren't searched for again with spin–orbit coupling, so its gap with that may be too wide."]}, "run_times": {"this_property": ["Our DFT code, r²SCAN+U single point with Bader charges (38 atoms, 96 k-points, spin-polarised): 4.0 min on 16 vCPUs (Intel Xeon)."]}}